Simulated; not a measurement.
{"formula": "ScVO2Cl2", "space_group": "Pmm2", "property": "relaxed structure and formation energy", "method": {"name": "r²SCAN+U+rVV10 (U = 1 eV on V)", "program": "dft", "known_error": "On oxides and halides with a U in our tests, it missed measured formation enthalpies by 0.03 eV per atom and volumes by 2% on average. Its competing phases and elements may have used any of our builds. Put on one zero, their energies agreed within 0.13 meV per atom in nine of ten, but about one magnetic run in fifty ended in another state."}, "notes": ["The hull is built from a list of measured and predicted phases of these elements, in the same method. Most of those were relaxed by a learned potential and then loosely by DFT, which in a few left the potential's cell as it was.", "The energies of the metals with a U, and of O₂, F₂ and Cl₂, each have a shift that is fitted to measured formation enthalpies.", "A label such as O1 counts that element's sites, in the structure's order.", "Our list of phases has no other structure of this formula, so none was compared.", "Its gap is called direct or indirect in the zone of the magnetic cell, which is twice as large as the crystal's primitive cell and folds its bands.", "In our tests on oxides, the gap in r²SCAN with a U missed measured ones by 0.5 eV on average, and was about as often too wide as too narrow.", "r²SCAN+U+rVV10 can choose the wrong magnetic order, or give one to a crystal that really has none."], "caution": "Some of these results are doubtful; see the notes after them.", "structure": {"cell": {"a": 3.403, "b": 3.846, "c": 7.982}, "sites": [["Sc", "1a", 0, 0, 0], ["V", "1d", 0.5, 0.5, 0.2327], ["O", "1b", 0, 0.5, 0.0791], ["O", "1c", 0.5, 0, 0.162], ["Cl", "1b", 0, 0.5, 0.4426], ["Cl", "1c", 0.5, 0, 0.7718]], "relaxed_in": "r²SCAN+U+rVV10 (U = 1 eV on V)", "before_relaxation": {"source": "a calculated one from the Open Quantum Materials Database", "space_group": "Pmm2", "cell": {"a": 3.414, "b": 3.923, "c": 8.167}, "sites": [["Sc", "1a", 0, 0, 0], ["V", "1d", 0.5, 0.5, 0.2263], ["O", "1b", 0, 0.5, 0.0723], ["O", "1c", 0.5, 0, 0.1592], ["Cl", "1b", 0, 0.5, 0.4328], ["Cl", "1c", 0.5, 0, 0.7764]]}}, "values": {"formation_energy_eV_per_atom": -2.683, "energy_above_hull_meV_per_atom": 28, "band_gap_eV": 1.33, "gap_is_direct": false, "least_direct_gap_eV": 1.4, "density_g_per_cm3": 3.16, "volume_Å3_per_atom": 17.41, "magnetic_order": "antiferromagnetic", "kind_of_order_is_decided_in_this_method": true, "net_moment_μB_per_formula_unit": 0.0, "dimensions_of_bonding": 2, "is_polar": true, "nearest_neighbours_Å": {"V–O": 2.0, "Sc–O": 2.02, "V–Cl": 2.39, "Sc–Cl": 2.49}, "neighbours": {"Sc": "4 O (2 at 2.02 and 2 at 2.14 Å) and 2 Cl at 2.49 Å", "V": "4 O (2 at 2.00 and 2 at 2.10 Å) and 2 Cl at 2.39 Å", "O1": "2 Sc at 2.02 Å and 2 V at 2.10 Å", "O2": "2 V at 2.00 Å and 2 Sc at 2.14 Å", "Cl1": "2 V at 2.39 Å (91° apart)", "Cl2": "2 Sc at 2.49 Å (86° apart)"}, "shortest_distances_of_other_pairs_Å": {"Sc–V": 3.17, "Sc–Sc": 3.4, "V–V": 3.4}, "lowest_mixture_of_other_formulas": [{"formula": "ScOCl", "space_group": "R-3m", "share_of_atoms": 0.5, "formation_energy_eV_per_atom": -3.325, "structure_is_by_analogy": true}, {"formula": "VOCl", "space_group": "Pmmn", "share_of_atoms": 0.5, "formation_energy_eV_per_atom": -2.098, "structure_is_from": "the Materials Project"}], "energy_above_that_mixture_meV_per_atom": 28}, "notes_on_the_results": {"notes": ["DFT reaches this structure both by itself and after a learned potential has taken the relaxation's first steps. No distortion of lower symmetry was looked for, except any that an order of spins or orbitals brings, so the crystal may be unstable against one.", "Through its 4 O and 2 Cl, Sc shares edges with 2 Sc and 4 V, and corners with 2 Sc (Sc–O–Sc 144°). Through its 4 O and 2 Cl, V shares edges with 4 Sc and 2 V, and corners with 2 V (V–O–V 147°).", "The strongest bonds, judged by their lengths, form layers, and the shortest contact between those is Cl–Cl at 3.67 Å.", "The formation energy is relative to hcp Sc (ferromagnetic in r²SCAN+rVV10, unlike the real metal; the moments lower that metal by about 40 meV per Sc atom), V's fitted energy, O₂'s fitted energy and Cl₂'s fitted energy.", "Occupations of the d shells' natural orbitals, out of 1 for each spin, with U = 1 eV on V: V, majority 0.99 × 2, 0.25 × 2, 0.14 and minority 0.21 × 2, 0.10, 0.08, 0.07.", "The electrons with a U may settle in several states, and this is the lowest that a search found in this cell."]}, "run_times": {"relaxation_and_ground_state": ["The learned potential PET-OMat, first guess at the structure, which DFT may not use (6 atoms): 7 s on 4 vCPUs (AMD EPYC).", "r²SCAN+U+rVV10 single point, 20 runs: from 7 s (6 atoms, 120 k-points, light settings) to 36 s (6 atoms, 384 k-points, spin-polarised) on 4 vCPUs (Intel Xeon), summing to 6.9 min.", "r²SCAN+U+rVV10 single point, 2 runs (24 atoms, spin-polarised, light settings): 17 s (32 k-points) and 35 s (36 k-points) on 16 vCPUs (Intel Xeon).", "r²SCAN+U+rVV10 search for the lowest filling of the orbitals, 3 runs (spin-polarised, light settings): from 26 s (12 atoms, 15 k-points) to 54 s (6 atoms, 30 k-points) on 4 vCPUs (Intel Xeon), summing to 2.1 min.", "r²SCAN+U+rVV10 relaxation, 2 runs (6 atoms, spin-polarised): 26 s (60 k-points, 5 steps) and 52 s (72 k-points, 10 steps) on 4 vCPUs (Intel Xeon).", "r²SCAN+U+rVV10 relaxation, 6 runs (spin-polarised): from 10 s (6 atoms, 168 k-points, 2 steps) to 52 s (24 atoms, 120 k-points, 2 steps) on 16 vCPUs, summing to 2.5 min.", "r²SCAN+U+rVV10 single point with band energies, 2 runs (12 atoms, 240 k-points, spin-polarised): 20 s (bands at 58 k-points) and 26 s (bands at 9 k-points) on 16 vCPUs (Intel Xeon).", "Together these used 1.8 vCPU-hours."]}}